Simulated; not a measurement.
{"formula": "Tl3Bi3US8", "space_group": "R-3m", "property": "magnetic ordering temperature, exchange couplings and magnons", "method": {"name": "r²SCAN+rVV10 fit to collinear orders' energies, with a classical Monte Carlo", "program": "The DFT code and UppASD 6.0.2", "known_error": "Our tests had too few crystals with such spins to give its error."}, "notes": ["These values belong to the calculated collinear order, which may well not be the real one, and another order would have others.", "The couplings are from the energies of collinear orders, with the relaxed crystal held. 6 runs were made, in cells of up to 30 atoms. The k-meshes have 24 to 36 points. The order's distortion, which is averaged out of the structure, is left out of these runs too. It lowers the calculated order, so the model can understate that order's stability and its ordering temperature.", "The Curie–Weiss temperature is much rougher than an ordering temperature, and can have the wrong sign where couplings compete.", "With the same couplings, quantum spins S would have mean-field and Curie–Weiss temperatures (S + 1)/S times as large as these classical ones.", "The remaining notes are on the crystal's structure and ground state.", "A partly filled 5f shell has several states in r²SCAN, and a calculation can end in one that is up to 0.1 eV per atom above the lowest, with another gap and another ranking of the magnetic orders.", "The ground state's moments on uranium are the spins alone, without the orbital moments that spin–orbit coupling brings. The real moments on uranium, and their order, may be quite different, or they may vanish.", "r²SCAN puts the filled 5f levels of uranium too high and the empty ones too low, so the real gap may be much wider than r²SCAN's.", "The ground state's band edges weren't searched for again with spin–orbit coupling, so its gap with that may be too wide. The ground state's two gaps alone don't show whether spin–orbit coupling has inverted the bands.", "With spin–orbit coupling a gap in r²SCAN+rVV10 is usually too narrow, unless the bands are inverted, so it needn't be nearer the real one than the gap without.", "r²SCAN+rVV10 can choose the wrong magnetic order, or give one to a crystal that really has none."], "caution": "Some of these results are doubtful; see the notes after them.", "values": {"neel_temperature_K": null}, "structure": {"cell": {"a": 8.134, "c": 22.221}, "sites": [["Tl", "9d", 0.5, 0, 0.5], ["Bi", "9e", 0.5, 0, 0], ["U", "3a", 0, 0, 0], ["S", "6c", 0, 0, 0.2625], ["S", "18h", 0.1611, 0.8389, 0.0681]], "relaxed_in": "r²SCAN+rVV10", "starting_structure": "a calculated one from the Alexandria database"}, "ground_state": {"method": "r²SCAN+rVV10", "program": "dft", "energy_above_hull_meV_per_atom": 19, "magnetic_order": "antiferromagnetic", "kind_of_order_is_decided_in_this_method": false}, "notes_on_the_results": {"notes": ["Those differ slightly, which adds to the error of any difference between the runs, and can by itself fail a check.", "The fit is too poor for any of the figures below to be given as a value. Such a misfit comes from couplings of more than two spins, from orbitals that are filled differently in different orders, or from longer couplings than could be fitted.", "They are fitted to E = −Σ J e·e over pairs of unit vectors, so a positive J favours parallel spins. There are 2 couplings, out to 8.8 Å, which take in those of longer bonds. The fit misses the energies by 0.56 meV per spin, where those energies span 2.8 meV per spin. The spins are U 2.0 μB, by the orders' net moments. Spin–orbit coupling is left out, and the functional describes the f moments of U badly, so what follows may be far from the truth.", "The chief couplings in meV, each with the first atom's number of such neighbours and how their spins lie: U–U −0.47 (6 at 8.13 Å, 67% opposed), +0.28 (6 at 8.77 Å, 33% opposed).", "All of one atom's couplings add up to: U +1.49 meV. In such a sum each counts as positive where it favours this order. In the model, parallel spins lie 1.3 meV per spin above this order, with the structure held.", "Cooled in UppASD, the model ends in a spiral or canted state, 0.04 meV per spin below this order. That gain is 5.1% of the cooled state's energy. In that state the U–U pairs at 8.13 Å that are parallel in this order have a mean cosine of −0.31, and the U–U pairs at 8.13 Å that are opposed in this order have a mean cosine of −0.51. The gain is under twice what the fit misses its own energies by, so it doesn't show which state is really lower.", "In a classical Monte Carlo (UppASD) the cooled state orders at 2.0 K, against 6.0 K in mean field. That state isn't the collinear order that was calculated. In one direction the order has next to no stiffness, so the Monte Carlo's figure depends much on the shape of the sample that was simulated, and isn't given as a value. The Curie–Weiss temperature is −4.5 K for these classical spins.", "The remaining notes are on the crystal's structure and ground state.", "The magnetic order is undecided, since the lowest states are too close to rank with confidence.", "The gap depends on the order: in r²SCAN+rVV10 and on the same k-points, another state, with a net moment of 2.0 μB per formula unit, has a gap that is 0.12 eV narrower.", "In its magnetic order, a distortion strains the crystal by up to 0.3%, which is averaged out in the structure that is given."]}, "run_times": {"this_property": ["r²SCAN+rVV10 single point, 5 runs (30 atoms, spin-polarised): from 1.8 min (36 k-points) to 6.3 min (24 k-points) on 16 vCPUs (Intel Xeon), summing to 16 min.", "r²SCAN+rVV10 single point (30 atoms, 24 k-points, spin-polarised): 38 s on 16 vCPUs (Intel Xeon).", "UppASD, classical Heisenberg Monte Carlo temperature scan with the model's ground state (2 spins and 12 couplings per cell, supercells of some thousands of spins): 2.1 min on 16 vCPUs (AMD EPYC).", "Together these used 5.0 vCPU-hours."]}}